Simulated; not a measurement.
{"formula": "Cs3ScF6", "space_group": "P4/mnc", "property": "orbital make-up of the electronic states", "method": {"name": "r²SCAN, with Löwdin's projections of the states", "program": "our DFT code", "known_error": "In our tests on 61 crystals, our DFT code and VASP agreed within 0.05 eV on a centre and 1 point on a share nine times in ten, but another choice of orbitals often changes a share by 10 to 60% of itself, and typically moves a centre by 0.1 eV, or by 0.3 for an early metal's d and 0.7 for a metal's p."}, "notes": ["Our DFT code projects the states on free atoms' orbitals, made orthogonal by Löwdin's method, and our own script averages over energy, so counts and shares are approximate.", "A shell's centre is the mean energy of the middle 80% of its filled states, over all its element's atoms, and its marks are the means around their 10% and 90% points. Its count includes its share of the bonds, so a formally empty shell has one too.", "What a shell has below the lowest energy that is counted, as in the 2s bands of N, O and F, is left out, so its count can be short.", "Energies are from the valence-band top, and states are counted down to −12 eV, or −17 for Cs 5p. A shell may have gaps between its marks, so its centre is a mean and needn't be a level. Weight in a distant band can pull a mark far out, and the centre too.", "The shares of the highest filled and the lowest empty state are means over any states that are degenerate with them. Those within 0.3 eV can differ, since a flatter band nearby can outweigh that state.", "The empty d shell of Cs isn't projected on, so the other atoms' shares take in part of that weight.", "The d shell of Sc is wide enough to take in part of the neighbours' states, so its weight in the filled states can be too high.", "These states are calculated without spin–orbit coupling, which would split Cs 5p.", "The remaining notes are on the crystal's structure and ground state.", "The gap of a halide in r²SCAN is typically 25 to 35% too narrow, by our tests."], "caution": "Some of these results are doubtful; see the notes after them.", "structure": {"cell": {"a": 6.682, "c": 9.826}, "sites": [["Cs", "2a", 0, 0, 0], ["Cs", "4d", 0, 0.5, 0.25], ["Sc", "2b", 0, 0, 0.5], ["F", "4e", 0, 0, 0.2931], ["F", "8h", 0.2295, 0.3648, 0]], "relaxed_in": "r²SCAN", "starting_structure": "a calculated one from the Materials Project"}, "values": {"filled_shells": {"Cs 5p": {"electrons_per_atom": 5.9, "centre_eV": -4.68, "lower_mark_eV": -5.1, "upper_mark_eV": -3.6}, "Sc 3d": {"electrons_per_atom": 1.0, "centre_eV": -1.41, "lower_mark_eV": -2.1, "upper_mark_eV": -1.2}, "F 2p": {"electrons_per_atom": 5.7, "centre_eV": -0.79, "lower_mark_eV": -1.7, "upper_mark_eV": -0.1}}, "shares_within_0.3_eV_of_the_valence_band_top_percent": {"F 2p": 96, "the rest": 4}, "shares_within_0.3_eV_of_the_conduction_band_bottom_percent": {"Sc 3d": 1, "F 2p": 1, "the rest": 98}, "shares_of_the_highest_filled_state_percent": {"F 2p": 96, "the rest": 4}, "shares_of_the_lowest_empty_state_percent": {"Sc 3d": 1, "the rest": 99}}, "ground_state": {"method": "r²SCAN", "program": "our DFT code", "energy_above_hull_meV_per_atom": 0, "magnetic_order": "none"}, "notes_on_the_results": {"notes": ["The highest energy at which Cs 5p holds most of the states is −4.26 eV, and the next band begins 2.50 eV above that.", "The rest of the states lies in shells that aren't named, such as most elements' outer s, or in no orbital, as between the atoms. At the conduction-band bottom it is so large that the named shells are a poor description. Most metals' empty p shells aren't projected on, so their neighbours' counts and shares take in part of that weight."]}, "run_times": {"this_property": ["Our DFT code, r²SCAN single point with density of states (20 atoms, 48 k-points, 486-point k-mesh for the density of states): 29 s on 16 vCPUs (Intel Xeon)."]}}